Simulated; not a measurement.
{"formula": "PtRhF6", "space_group": "P-1", "property": "lattice thermal conductivity", "of": {"temperature_K": 300}, "method": {"name": "the phonons' Boltzmann equation with three-phonon, four-phonon and isotope scattering but none by spins, and wave-like tunnelling between branches, on forces from r²SCAN", "program": "The DFT code, phono3py 4.13 and FourPhonon 1.3, with our own scripts for the force constants", "known_error": "In our test of r²SCAN near 300 K on 44 crystals that are bonded in three dimensions, it lay typically 13% above single crystals' measured values and 50% above polycrystals', and one in ten was off by a factor of 2. None of those was a metal or a magnet, or held hydrogen."}, "notes": ["The conductivity is a mean over directions, for the perfect lattice as it is at 0 K, whether or not that survives to this temperature.", "The force constants were fitted to the forces in 46 randomly displaced supercells, with Born charges found by perturbation theory with PBEsol+U, on the crystal as relaxed in that, with a U of 2.5 eV on Pt.", "The strongest bonds set the cubic forces' share, which says little of a loosely held atom.", "The carriers' medians are weighted by the heat that each mode carries, and that of the free path needn't be the product of the other two. These medians follow whichever modes still carry the heat, so more scattering can raise them.", "Branches are counted from the lowest at each wavevector.", "The phonons' mesh has 1,331 wavevectors, and a listed mode's share of the heat is that of all its equivalent wavevectors together. The modes nearest Γ also stand for the longer waves that the mesh misses, so their shares, and those of the lowest frequencies, depend on the mesh.", "Tunnelling between branches is in the conductivity, and is left out of the shares of the heat and of the medians.", "The crystal is taken as perfectly ordered, and any mixing of its elements on one kind of site, as in a solid solution, would usually lower the conductivity, and greatly if their masses differ widely.", "An element's sites are numbered in the order in which the structure lists them.", "The heat capacity and the diffusivity too are the vibrations' alone.", "Wavevectors q are in the reciprocal axes of the conventional cell.", "The values leave out spin–orbit coupling.", "The remaining notes are on the crystal's structure and ground state.", "The magnetic orders were compared without spin–orbit coupling, which is strong on Pt, and can change which is lowest.", "r²SCAN can choose the wrong magnetic order, or give one to a crystal that really has none."], "caution": "The crystal's structure or ground state is in some doubt; see the notes after the results.", "structure": {"cell": {"a": 4.894, "b": 4.965, "c": 5.338, "alpha": 65.05, "beta": 89.81, "gamma": 60.94}, "sites": [["Pt", "1a", 0, 0, 0], ["Rh", "1f", 0.5, 0, 0.5], ["F", "2i", 0.0896, 0.165, 0.2525], ["F", "2i", 0.2473, 0.1705, 0.7502], ["F", "2i", 0.4338, 0.4654, 0.2641]], "relaxed_in": "r²SCAN", "starting_structure": "a calculated one from the Alexandria database"}, "values": {"conductivity_W_per_m_K": 11, "conductivity_by_axis_W_per_m_K": {"a": 11, "b": 9.3, "c": 14}, "principal_conductivities_W_per_m_K": [7.6, 11, 14], "isotopically_pure_conductivity_W_per_m_K": 11, "conductivity_in_100_nm_grains_W_per_m_K": 8.1, "conductivity_by_axis_within_one_100_nm_grain_W_per_m_K": {"a": 8.3, "b": 6.7, "c": 10}, "frequency_below_which_heat_is_carried_in_100_nm_grains_cm-1": {"50%": 76, "90%": 174}, "percent_of_heat_by_the_lowest_three_branches_in_100_nm_grains": 78, "lattice_thermal_diffusivity_mm2_per_s": 4.0, "isochoric_heat_capacity_MJ_per_m3_K": 2.74, "heat_carriers": {"median_free_path_nm": 30, "median_speed_km_per_s": 2.8, "median_lifetime_ps": 9.6, "percent_of_heat_capacity_that_carries_half_the_heat": 3.3}, "frequency_below_which_heat_is_carried_cm-1": {"50%": 66, "90%": 155}, "percent_of_heat_by_frequency_cm-1": {"0 to 25": 10, "25 to 50": 23, "50 to 75": 25, "75 to 100": 19, "100 to 125": 7, "125 to 150": 4, "150 to 175": 3, "175 to 200": 2, "200 to 225": 1, "225 to 250": 1, "over 250": 4}, "percent_of_heat_by_branch": {"1": 30, "2": 30, "3": 24, "4": 2, "5": 2, "6": 2, "7 to 24": 10}, "modes_that_carry_the_most_heat": [{"branch": 3, "at": "q = (0, 0, 1/11)", "equivalent_wavevectors": 2, "frequency_cm-1": 26, "speed_km_per_s": 4.1, "lifetime_ps": 60, "percent_of_heat": 1.0}, {"branch": 3, "at": "q = (1/11, 1/11, 0)", "equivalent_wavevectors": 2, "frequency_cm-1": 25, "speed_km_per_s": 3.9, "lifetime_ps": 57, "percent_of_heat": 1.0}, {"branch": 3, "at": "q = (0, 1/11, 1/11)", "equivalent_wavevectors": 2, "frequency_cm-1": 24, "speed_km_per_s": 3.5, "lifetime_ps": 70, "percent_of_heat": 0.9}, {"branch": 3, "at": "q = (1/11, 0, 0)", "equivalent_wavevectors": 2, "frequency_cm-1": 25, "speed_km_per_s": 3.3, "lifetime_ps": 63, "percent_of_heat": 0.8}, {"branch": 2, "at": "q = (1/11, 1/11, 0)", "equivalent_wavevectors": 2, "frequency_cm-1": 21, "speed_km_per_s": 3.6, "lifetime_ps": 50, "percent_of_heat": 0.7}, {"branch": 1, "at": "q = (1/11, 1/11, 0)", "equivalent_wavevectors": 2, "frequency_cm-1": 20, "speed_km_per_s": 3.0, "lifetime_ps": 66, "percent_of_heat": 0.7}, {"branch": 2, "at": "q = (0, 0, 1/11)", "equivalent_wavevectors": 2, "frequency_cm-1": 18, "speed_km_per_s": 3.2, "lifetime_ps": 51, "percent_of_heat": 0.5}, {"branch": 2, "at": "q = (0, 1/11, 0)", "equivalent_wavevectors": 2, "frequency_cm-1": 12, "speed_km_per_s": 1.6, "lifetime_ps": 180, "percent_of_heat": 0.5}], "heat_capacity_weighted_anharmonic_linewidth_percent_of_frequency": 2.3, "cubic_forces_at_classical_thermal_displacements_percent_of_harmonic": 19, "four_phonon_percent_of_heat_carrying_phonons_scattering": 10, "tunnelling_percent_of_conductivity": 3}, "ground_state": {"method": "r²SCAN", "program": "dft", "energy_above_hull_meV_per_atom": 36, "magnetic_order": "antiferromagnetic", "kind_of_order_is_decided_in_this_method": false}, "notes_on_the_results": {"notes": ["The direction of the lowest principal value lies 10° from the normal to a and c.", "The forces are those of the antiferromagnetic state that was calculated, at 0 K. Its spins then have less symmetry than the crystal, so the fit averages the force constants over their domains, and misses the harmonic forces by 2.7%. Heat that the spins carry is left out, and so is their scattering of phonons. That scattering would lower the lattice's part, above all where the spins are disordered. In our test at 300 K, MnF₂, MnO and MnTe, and NiO and Fe₂O₃ with a U, came out at 0.7 to 1.4 times their measured conductivities, but Cr₂O₃ at 3.4 times.", "The conductivity would be 12% higher without four-phonon scattering, and 2% lower in the relaxation-time approximation.", "Our own correction for the longest sound waves, which phono3py's mesh samples poorly, gives 6% of the conductivity.", "The grains' walls are taken to scatter every phonon. The conductivity in grains includes 0.30 W/(m K) of tunnelling, which was calculated again with the walls' scattering added to the modes' widths. The values by axis within one grain include tunnelling.", "By the fitted force constants, the lowest optical mode at Γ is 135 cm⁻¹, with 100% of its kinetic energy on F (47% on F2 and 43% on F1); and the lowest mode of the waves that double the cell, at q = (0, 1/2, 0), is 59 cm⁻¹, moving the atoms mostly along c, with 55% of its kinetic energy on Pt, 23% on Rh and 21% on F. A mode can be low because its atoms are heavy, so these shares needn't show which atom is held most loosely.", "A separate calculation of its harmonic spectrum, by frozen waves, found no imaginary mode at its own wavevectors.", "The remaining notes are on the crystal's structure and ground state.", "The crystal's relaxation began in space group R-3 with 8 atoms in the primitive cell, and didn't keep that symmetry.", "The magnetic order is undecided, since the states that were compared may fill their orbitals differently.", "Against the structure on which the magnetic orders were first compared, the lowest one's relaxation strains the crystal by up to 3.7% and shifts atoms by up to 0.12 Å.", "Without a U, the gap in r²SCAN of a compound with moments on an open d shell can be several times too narrow."]}, "run_times": {"this_property": ["Drawing of randomly displaced supercells: 3 s on 4 vCPUs (AMD EPYC).", "r²SCAN single point, 50 runs (spin-polarised): from 30 s (96 atoms, 4 k-points) to 8.1 min (160 atoms, 20 k-points) on 16 vCPUs (AMD EPYC), summing to 98 min.", "PBEsol+U single point, 4 runs (32 atoms, spin-polarised): from 10 s (24 k-points) to 33 s (128 k-points) on 16 vCPUs (AMD EPYC), summing to 78 s.", "PBEsol+U search for the lowest filling of the orbitals (32 atoms, 9 k-points, spin-polarised, light settings): 12 s on 4 vCPUs (AMD EPYC).", "PBEsol+U relaxation (32 atoms, 48 k-points, spin-polarised, 9 steps): 39 s on 16 vCPUs (AMD EPYC).", "PBEsol+U single point with band energies, 2 runs (32 atoms, 100 k-points, spin-polarised): 51 s (bands at 45 k-points) and 76 s (bands at 186 k-points) on 16 vCPUs (AMD EPYC).", "PBEsol+U DFPT permittivity and Born charges with their ground state (32 atoms, 100 k-points, further k-points of its own for the field's response, spin-polarised): 5.7 min on 16 vCPUs (AMD EPYC).", "phono3py and FourPhonon, phonon Boltzmann transport with three-phonon scattering and randomly sampled four-phonon processes, after a fit of force constants to given forces (8 atoms, 1,331 three-phonon q-points): 8.5 min on 16 vCPUs (Intel Xeon).", "Together these used 31 vCPU-hours."]}}